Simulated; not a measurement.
{"formula": "Rb2UTe4", "space_group": "I4/mmm", "property": "orbital make-up of the electronic states", "method": {"name": "r²SCAN+rVV10, with Löwdin's projections of the states", "program": "our DFT code", "known_error": "In our tests on 61 crystals, our DFT code and VASP agreed within 0.05 eV on a centre and 1 point on a share nine times in ten, but another choice of orbitals often changes a share by 10 to 60% of itself, and typically moves a centre by 0.1 eV, or by 0.3 for an early metal's d and 0.7 for a metal's p."}, "notes": ["Our DFT code projects the states on free atoms' orbitals, made orthogonal by Löwdin's method, and our own script averages over energy, so counts and shares are approximate.", "A shell's centre is the mean energy of the middle 80% of its filled states, over all its element's atoms, and its marks are the means around their 10% and 90% points. Its count includes its share of the bonds, so a formally empty shell has one too.", "Energies are from the Fermi level, and states are counted down to −12 eV, or −17 for Rb 4p, U 6d, Te 5s and Te 5p. A shell may have gaps between its marks, so its centre is a mean and needn't be a level. Weight in a distant band can pull a mark far out, and the centre too.", "In reality the 5f states of U are much changed by spin–orbit coupling and by correlation, which are left out, so their figures are only a rough guide.", "Densities of states are of both spins, and are converged to about 5%, except beside narrow peaks and in dips. Those at the Fermi level are averaged over about 0.1 eV, so beside a steep edge they take in its tail.", "The empty d shell of Rb isn't projected on, though those of Ca, Sr and Ba are. So the other atoms' figures take in part of that weight, and can read up to about a fifth higher than they would beside one of those three.", "The rest of the states lies in shells that aren't named, such as most elements' outer s, or in no orbital, as between the atoms. Most metals' empty p shells aren't projected on, so their neighbours' counts and shares take in part of that weight.", "The d shell of U is wide enough to take in part of the neighbours' states, so its weight in the filled states and at the Fermi level can be too high.", "These states are calculated without spin–orbit coupling, which would split Rb 4p and Te 5p.", "The remaining notes are on the crystal's structure and ground state.", "A partly filled 5f shell has several states in r²SCAN, and a calculation can end in one that is up to 0.1 eV per atom above the lowest, with another gap and another ranking of the magnetic orders. In our tests, r²SCAN's volumes for metals with moments on uranium ran from 4% too small to 7% too large.", "DFT can miss strong correlation in the 5f bands of uranium, so the real states at the Fermi level may be quite different.", "r²SCAN+rVV10 can give a metal moments that are too large, or that the real one lacks, and can choose the wrong order."], "caution": "The crystal's structure or ground state is in some doubt; see the notes after the results.", "values": {"filled_shells": {"Rb 4p": {"electrons_per_atom": 6.0, "centre_eV": -11.32, "lower_mark_eV": -11.4, "upper_mark_eV": -11.1}, "U 6d": {"electrons_per_atom": 3.0, "centre_eV": null, "lower_mark_eV": null, "upper_mark_eV": -1.6}, "U 5f": {"electrons_per_atom": 2.9, "centre_eV": -1.07, "lower_mark_eV": -2.0, "upper_mark_eV": -0.5}, "Te 5s": {"electrons_per_atom": 1.7, "centre_eV": -10.26, "lower_mark_eV": -11.2, "upper_mark_eV": -9.6}, "Te 5p": {"electrons_per_atom": 4.4, "centre_eV": -1.79, "lower_mark_eV": -3.1, "upper_mark_eV": -0.7}}, "states_at_the_fermi_level_per_eV_per_atom": 0.24, "mean_states_per_eV_per_atom_in_ranges_from_the_fermi_level": {"−1.5 to 0 eV": 1.05, "−0.3 to 0 eV": 0.11, "0 to 0.3 eV": 0.9, "0 to 1.5 eV": 1.01}, "shares_at_the_fermi_level_percent": {"U 5f": 63, "Te 5p": 33, "U 6d": 1, "the rest": 2}, "states_at_the_fermi_level_per_eV_per_atom_of_its_element": {"U 6d": 0.019, "U 5f": 1.08, "Te 5s": 0.001, "Te 5p": 0.14}}, "structure": {"cell": {"a": 5.842, "c": 18.131}, "sites": [["Rb", "4e", 0, 0, 0.3588], ["U", "2a", 0, 0, 0], ["Te", "4c", 0, 0.5, 0], ["Te", "4e", 0, 0, 0.1585]], "relaxed_in": "r²SCAN+rVV10", "starting_structure": "a calculated one from the Alexandria database"}, "ground_state": {"method": "r²SCAN+rVV10", "program": "our DFT code", "energy_above_hull_meV_per_atom": 156, "magnetic_order": "antiferromagnetic", "kind_of_order_is_decided_in_this_method": false}, "notes_on_the_results": {"notes": ["Part of U 6d lies far down, among the s bands, which pull its lower mark down to −10.4 eV, and can pull its centre too, which comes out at −3.60 eV, so neither is given as a value.", "Within 1.5 eV of the Fermi level the density of states, per eV and atom and averaged over about 0.1 eV, is highest (1.96) at −1.15 eV. It stays above half of that from −1.58 to −0.78 eV, which reaches beyond those 1.5 eV. Within 1.5 eV of the Fermi level it is lowest (0.11) at −0.15 eV.", "The remaining notes are on the crystal's structure and ground state.", "The ground state's moments on uranium are the spins alone, without the orbital moments that spin–orbit coupling brings. The real moments on uranium, and their order, may be quite different, and in many such metals they vanish.", "The magnetic order is undecided, since the lowest states are too close to rank with confidence.", "Spin–orbit coupling takes the ground state's density of states at the Fermi level from 0.24 to 0.50 per eV per atom. So large a change may come from a sharp peak, and is then unreliable."]}, "run_times": {"this_property": ["Our DFT code, r²SCAN+rVV10 single point with density of states (14 atoms, 108 k-points, 484-point k-mesh for the density of states, spin-polarised): 79 s on 16 vCPUs (Intel Xeon)."]}}